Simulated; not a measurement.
{"formula": "Ba3GeO5", "space_group": "R3m", "property": "relaxed structure and formation energy", "method": {"name": "r²SCAN", "program": "dft", "known_error": "On oxides and halides in our tests, it missed measured formation enthalpies by 0.07 eV per atom and volumes by 1% on average. Its competing phases and elements may have used any of our builds. Put on one zero, their energies agreed within 0.13 meV per atom in nine of ten, but about one magnetic run in fifty ended in another state."}, "notes": ["The hull is built from a list of measured and predicted phases of these elements, in the same method. Most of those were relaxed by a learned potential and then loosely by DFT, which in a few left the potential's cell as it was.", "A label such as Ba1 counts that element's sites, in the structure's order.", "The formation energy is relative to bcc Ba, diamond Ge and O₂ molecules.", "The relaxed crystal is itself among the listed phases, one from the Materials Project.", "The gap in r²SCAN is typically 20 to 30% too narrow, by our tests."], "caution": "Some of these results are doubtful; see the notes after them.", "structure": {"cell": {"a": 7.975, "c": 28.396}, "sites": [["Ba", "9b", 0.1567, 0.8433, 0], ["Ba", "9b", 0.1659, 0.8341, 0.7772], ["Ba", "9b", 0.1767, 0.8233, 0.5548], ["Ge", "3a", 0, 0, 0.2215], ["Ge", "3a", 0, 0, 0.4404], ["Ge", "3a", 0, 0, 0.6611], ["O", "3a", 0, 0, 0.0562], ["O", "3a", 0, 0, 0.1595], ["O", "3a", 0, 0, 0.3779], ["O", "3a", 0, 0, 0.5987], ["O", "3a", 0, 0, 0.8291], ["O", "3a", 0, 0, 0.9431], ["O", "9b", 0.1204, 0.8796, 0.6822], ["O", "9b", 0.1209, 0.8791, 0.4611], ["O", "9b", 0.2121, 0.7879, 0.9079]], "relaxed_in": "r²SCAN", "before_relaxation": {"source": "a calculated one from the Alexandria database", "space_group": "R3m", "cell": {"a": 8.072, "c": 28.818}, "sites": [["Ba", "9b", 0.1568, 0.8432, 0], ["Ba", "9b", 0.1657, 0.8343, 0.7773], ["Ba", "9b", 0.1768, 0.8232, 0.5547], ["Ge", "3a", 0, 0, 0.2216], ["Ge", "3a", 0, 0, 0.4406], ["Ge", "3a", 0, 0, 0.6615], ["O", "3a", 0, 0, 0.0564], ["O", "3a", 0, 0, 0.1597], ["O", "3a", 0, 0, 0.3782], ["O", "3a", 0, 0, 0.5991], ["O", "3a", 0, 0, 0.8297], ["O", "3a", 0, 0, 0.9436], ["O", "9b", 0.1204, 0.8796, 0.6827], ["O", "9b", 0.121, 0.879, 0.4614], ["O", "9b", 0.2121, 0.7879, 0.9082]]}}, "values": {"formation_energy_eV_per_atom": -2.687, "energy_above_hull_meV_per_atom": 51, "cohesive_energy_eV_per_atom": 5.38, "band_gap_eV": 3.3, "gap_is_direct": true, "least_direct_gap_eV": 3.3, "density_g_per_cm3": 5.39, "volume_Å3_per_atom": 19.31, "magnetic_order": "none", "dimensions_of_bonding": 3, "is_polar": true, "nearest_neighbours_Å": {"Ge–O": 1.76, "Ba–O": 2.67}, "neighbours": {"Ba1 and Ba3": "6 O at 2.67 to 2.77 Å [more O from 3.70 Å]", "Ba2": "6 O at 2.70 to 2.78 Å", "Ge1, Ge2 and Ge3": "4 O at 1.76 to 1.77 Å [GeO₄ tetrahedron]", "O1 and O5": "6 Ba at 2.69 to 2.78 Å", "O2, O3, O4, O7, O8 and O9": "1 Ge at 1.76 to 1.77 Å and 3 Ba at 2.68 to 2.77 Å", "O6": "6 Ba (3 at 2.67 and 3 at 2.70 Å)"}, "shortest_distances_of_other_pairs_Å": {"Ba–Ba": 3.75, "Ba–Ge": 3.88}, "lowest_mixture_of_other_formulas": [{"formula": "Ba2GeO4", "space_group": "P2_1/c", "share_of_atoms": 0.778, "formation_energy_eV_per_atom": -2.717, "structure_is_from": "the Materials Project"}, {"formula": "BaO", "space_group": "Fm-3m", "share_of_atoms": 0.222, "formation_energy_eV_per_atom": -2.759, "structure_is_from": "the Materials Project"}], "energy_above_that_mixture_meV_per_atom": 39}, "measured": ["Measured on Ba3GeO5 (tetragonal): density 5.79 g/cm³."], "notes_on_the_results": {"notes": ["A learned potential took the relaxation's first steps, and DFT finished it. Its relaxation looked for no distortion of lower symmetry, except any that an order of spins or orbitals brings. A separate calculation of its harmonic phonons, in the same method, gave an imaginary mode. That may mean that the crystal would distort at 0 K. These values are for the structure as given.", "Through their 6 O, Ba1 and Ba3 each share faces with 2 Ba, edges with 4 Ba, and corners with 4 Ba (Ba–O–Ba 100 to 179°) and 4 Ge. Through its 6 O, Ba2 shares edges with 8 Ba, and corners with 2 Ba (Ba–O–Ba 175 to 177°) and 4 Ge. Through its 4 O, each Ge shares corners with 12 Ba.", "The crystal lies 51 meV per atom above another structure of this formula, one from the Materials Project in space group P4/ncc. That structure has a formation energy of −2.738 eV per atom and 17.5 Å³ per atom, and is listed with 36 atoms in its primitive cell. On its own mesh of k-points, that structure's gap is 3.8 eV in r²SCAN.", "No moments survive from a start with parallel spins.", "The band gap is direct, at Γ."]}, "run_times": {"relaxation_and_ground_state": ["The learned potential PET-MAD, first guess at the structure, which DFT may not use (27 atoms): 12 s on 4 vCPUs (AMD EPYC).", "r²SCAN single point (27 atoms, 25 k-points, spin-polarised): 41 s on 4 vCPUs (AMD EPYC).", "r²SCAN single point (27 atoms, 108 k-points): 17 s on 16 vCPUs (AMD EPYC).", "r²SCAN relaxation (27 atoms, 25 k-points, 5 steps): 16 s on 16 vCPUs (AMD EPYC).", "r²SCAN single point with band energies (27 atoms, 25 k-points, bands at 20 k-points): 16 s on 16 vCPUs (AMD EPYC).", "r²SCAN single point with band energies (27 atoms, 25 k-points, bands at 3 k-points): 27 s on 4 vCPUs (AMD EPYC).", "Together these used 18 vCPU-minutes."]}}